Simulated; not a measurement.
{"formula": "TlBi2FeO6", "space_group": "P2_1/c", "property": "magnetic ground state among collinear orders", "method": {"name": "r²SCAN+U (U = 2.5 eV on Fe)", "program": "dft", "known_error": "On oxides and halides with a U in our tests, it told rightly whether a magnet has a net moment or is an antiferromagnet in 158 of 184, missed measured ordered moments by 0.3 μB on average, and gave an order to 10 of 11 that really have none. Its competing phases and elements may have used any of our builds. Put on one zero, their energies agreed within 0.13 meV per atom in nine of ten, but about one magnetic run in fifty ended in another state."}, "notes": ["The moments are spins alone, and a site's is that within a sphere whose radius is about 0.4 of its atom's shortest bond.", "A label such as O1 counts that element's sites, in the structure's order.", "The values with spin–orbit coupling rest on a further run, with no atom moved and the spins started along c. All the others leave it out.", "In our tests on oxides, the gap in r²SCAN with a U missed measured ones by 0.5 eV on average, and was about as often too wide as too narrow."], "caution": "Some of these results are doubtful; see the notes after them.", "values": {"magnetic_order": "antiferromagnetic", "kind_of_order_is_decided_in_this_method": true, "net_moment_μB_per_formula_unit": 0.0, "site_moments_μB": {"Fe": [3.98, -3.98], "O1": [0.07, -0.07], "O2": [0.07, -0.07], "O3": [0.07, -0.07]}, "with_spin_orbit": {"sizes_of_spin_moments_μB": {"Fe": 3.98}}, "without_it_on_the_same_k_points": {"sizes_of_spin_moments_μB": {"Fe": 3.98}}, "list_of_orders": [{"order": "the ground state's order (spins opposed in all of the Fe–Fe pairs at 5.53 Å, half at 5.71 Å and all at 6.03 Å)", "energy_meV_per_magnetic_atom": -28}, {"order": "spins opposed in none of the Fe–Fe pairs at 5.53 Å, all at 5.71 Å and none at 6.03 Å", "energy_meV_per_magnetic_atom": -27}, {"order": "spins opposed in none of the Fe–Fe pairs at 5.53 Å, half at 5.71 Å and all at 6.03 Å", "energy_meV_per_magnetic_atom": -19.9}, {"order": "spins opposed in all of the Fe–Fe pairs at 5.53 Å, half at 5.71 Å and none at 6.03 Å", "energy_meV_per_magnetic_atom": -18.5}, {"order": "parallel spins", "energy_meV_per_magnetic_atom": 0}]}, "structure": {"cell": {"a": 5.526, "b": 6.024, "c": 9.703, "beta": 123.8}, "sites": [["Tl", "2a", 0, 0, 0], ["Bi", "4e", 0.2296, 0.0444, 0.7406], ["Fe", "2d", 0.5, 0, 0.5], ["O", "4e", 0.1382, 0.1661, 0.4556], ["O", "4e", 0.2698, 0.7082, 0.4326], ["O", "4e", 0.3931, 0.0518, 0.2655]], "relaxed_in": "r²SCAN+U (U = 2.5 eV on Fe)", "starting_structure": "a calculated one from the Alexandria database"}, "ground_state": {"method": "r²SCAN+U", "program": "dft", "energy_above_hull_meV_per_atom": 58}, "notes_on_the_results": {"notes": ["By their coarse meshes of k-points, the list's energies can be several meV off.", "Spins are opposed in all of the Fe–Fe pairs at 5.53 Å and in half at 5.71 Å. The spins form alternating (1 1 −1) layers, 4.1 Å apart.", "This is the lowest state found from nine collinear starts. The list's distances and energies, per Fe, are from rougher runs with fewer k-points, on the structure relaxed from parallel spins. With the two compared states relaxed and with the full k-points, this state lies 28 meV per Fe below parallel spins. The list leaves out further states, from −18.4 up."]}}